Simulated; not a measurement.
{"subject": "Diffusion of Te along the coincidence interface of Cu(111) with Si-terminated 3C-SiC(111)", "series": ["Solutes and the host's own atoms diffusing along the coincidence interface of Cu(111) with Si-terminated 3C-SiC(111), in which the moving element changes", "Diffusion of Te along interfaces of Cu (fcc), in which the liner or cap changes"], "method": "Plane-wave PAW r²SCAN, at a cutoff of 450 eV, with no spin–orbit coupling, zero-point energy, tunnelling or entropy. The periodic cell has 163 sites and one defect, 9.1 Å from its images. Its size is fixed, as are the atoms at its second interface, 14.4 Å away through the Cu and 10.3 Å on the other side. The perfect crystal's cell has 108 sites, and meshes that are about as dense. A learned potential proposed the defect's forms and the hops between them, some of several atoms at once, from 4.5 Å into the Cu, where heights are negative, to 1.0 Å beyond the interface. The guest wasn't tried on the sites of the SiC or inside that, where it may lie lower. An optimiser of ours then relaxed on r²SCAN's forces the forms that might be lowest, and the forms and saddles of the lowest routes, aiming at 0.03 eV/Å, on 6 k-points and with a Gaussian smearing of 0.25 eV. Those runs had no spin. It passed by those of the host's hops that the potential, corrected by the case's DFT results, put about 0.3 eV or more under their route's top. Hops in which atoms pass from site to site in a ring round the cell were left out. Each relaxed hop was traced from end to end, in steps that move no atom by more than about 1 Å, so a short one may have no points but its ends and its top. No frequencies were calculated. Each energy is a single point on 34 k-points, with a search for lower electronic states, extrapolated from a smearing of 0.15 eV. There the program solves a few k-points and interpolates to the rest, and the search's trials take a coarser mesh. The other methods are such single points on r²SCAN's deciding structures, on 34 k-points, scaled to their own volume of Cu: PBEsol (390 eV, lengths × 0.9964) and RPBE (390 eV, lengths × 1.0269). Lengths, charges and moments are r²SCAN's. A route is a chain of hops that carries Te on without end, at least partly along the named direction, and its migration barrier is its highest point over that defect's lowest form. A guest and its vacancy or extra atom travel together, within about half the cell's width, so routes on which they part are left out. Each activation energy counts from the lowest state in its own cell, so where the interface binds the mover it can have a higher one than the crystal and still carry more. An activation energy adds the cost of forming that defect from the lowest state of Te in the same cell, with the host's atoms taken from or given to the perfect crystal.", "known_errors": "In random cases without a gap, a second search, twice as hard and on another potential, changed the easiest direction's value by 0.03 eV on average (2% of the mean value), and by over 0.1 eV in 4 of 32, and the other direction's by 0.02 eV on average (1% of the mean value), and by over 0.1 eV in 3 of 32. In tests, mostly of metals' grain boundaries, a new search in a cell of about twice the area changed the easiest direction's value by 0.15 eV on average (8% of the mean value), and by over 0.1 eV in 7 of 12, and the other direction's by 0.13 eV on average (6% of the mean value), and by over 0.1 eV in 3 of 11. One ordered boundary or interface at 0 K isn't a real one, which is more disordered and has many routes.", "lab_check": "This sort missed its lab check, of activation energies along wires' interfaces. Differences between liners or caps were off by 0.39 eV, or 128% of their measured size. Real liners and caps are often amorphous, and ours are crystals.", "clean_interface": {"method": "r²SCAN", "surface_cells_of_wire_and_partner": [13, 9], "angle_between_their_shortest_lattice_vectors_deg": 13.9, "wire_strain_percent": 0, "partner_principal_strains_percent": [-1.4, -1.4], "wire_thickness_A": 14.4, "partner_thickness_A": 10.3, "wire_atoms_in_a_full_layer": 13, "wire_atoms_added_at_the_interface": 0, "wires_outer_layers": [{"atoms": 13, "spacing_from_the_partners_first_layer_A": 2.2}], "pairs_across_the_interface": {"Cu-C": {"shortest_A": 2.81}, "Cu-Si": {"shortest_A": 2.33, "within_2.92_A": {"pairs_per_nm2": 26.4, "mean_A": 2.55}}}, "work_of_separation_J_m2": 3.3, "work_of_parting_one_layer_within_the_wire_J_m2": 2.95, "found_by": "learned potentials' searches over translations and the number of the wire's atoms, with the lowest forms relaxed in r²SCAN. The orientation and termination were chosen, and the interface was kept sharp."}, "in_the_perfect_crystal": [{"defect": "Te on a site", "searched": {"PET-MAD": {"starts": 5, "forms": 1}, "r²SCAN": {"forms": 1}}, "forms": [{"form": "A", "Te": {"neighbours_A": {"Cu": [2.63, 2.63, 2.63, 2.63, 2.64, 2.64, 2.64, 2.64, 2.64, 2.64, 2.64, 2.64]}, "next_atom_beyond_those_A": 3.61, "Voronoi_volume_A3": 12.9, "from_the_nearest_Cu_site_A": 0.0, "Bader_charge_e": -0.15}, "over_the_lowest_form_eV": {"r²SCAN": 0.0}}], "lowest_form_over_the_lowest_state_of_Te_here_eV": {"r²SCAN": 0.0, "PBEsol": 0.0, "RPBE": 0.0}}, {"defect": "Te in place of Cu, with one Cu vacancy", "searched": {"PET-MAD": {"starts": 20, "forms": 5, "paths": 9}, "r²SCAN": {"forms": 2, "paths": 2, "further_tops_looked_at": 2}}, "forms": [{"form": "A", "Te": {"neighbours_A": {"Cu": [2.57, 2.57, 2.57, 2.57, 2.63, 2.63, 2.71, 2.72, 2.72, 2.72, 2.76]}, "next_atom_beyond_those_A": 3.43, "Voronoi_volume_A3": 14.4, "from_the_nearest_Cu_site_A": 0.22, "Bader_charge_e": -0.14}, "emptiest_Cu_site_before_it_was_emptied": {"neighbours_A": {"Cu": [2.53, 2.53, 2.53, 2.53, 2.53, 2.53, 2.53, 2.53, 2.53, 2.53, 2.53, 2.53]}, "next_atom_beyond_those_A": 3.58, "Voronoi_volume_A3": 11.4}, "nearest_atom_to_that_site_now_A": 2.31, "Te_to_that_A": 2.31, "over_the_lowest_form_eV": {"r²SCAN": 0.0}}, {"form": "B", "Te": {"neighbours_A": {"Cu": [2.62, 2.63, 2.63, 2.63, 2.63, 2.64, 2.64, 2.65, 2.65, 2.65, 2.65, 2.65]}, "next_atom_beyond_those_A": 3.59, "Voronoi_volume_A3": 13.0, "from_the_nearest_Cu_site_A": 0.02, "Bader_charge_e": -0.15}, "emptiest_Cu_site_before_it_was_emptied": {"neighbours_A": {"Cu": [2.53, 2.53, 2.53, 2.53, 2.53, 2.53, 2.53, 2.53, 2.53, 2.53, 2.53, 2.53]}, "next_atom_beyond_those_A": 3.58, "Voronoi_volume_A3": 11.4}, "nearest_atom_to_that_site_now_A": 2.42, "Te_to_that_A": 4.36, "over_the_lowest_form_eV": {"r²SCAN": 0.55}}], "lowest_form_over_the_lowest_state_of_Te_here_eV": {"r²SCAN": 0.6, "PBEsol": 0.73, "RPBE": 0.54}, "main_hops": [{"hop": 1, "between_forms": ["A", "A"], "atoms_that_move_A": [["Te", 2.1]], "Te_at_the_top": {"neighbours_A": {"Cu": [2.46, 2.46, 2.46, 2.47, 2.82, 2.82, 2.82, 2.82]}, "next_atom_beyond_those_A": 3.35, "Voronoi_volume_A3": 15.9, "Bader_charge_e": -0.1}, "top_over_its_two_ends_eV": {"r²SCAN": [0.47, 0.47]}, "top_over_the_lowest_form_eV": {"r²SCAN": 0.47}}, {"hop": 2, "between_forms": ["A", "B"], "atoms_that_move_A": [["Cu", 2.41]], "Cu_at_the_top": {"neighbours_A": {"Cu": [2.33, 2.34, 2.35, 2.37]}, "next_atom_beyond_those_A": 2.67, "Voronoi_volume_A3": 14.6, "Bader_charge_e": 0.08}, "top_over_its_two_ends_eV": {"r²SCAN": [0.93, 0.39]}, "top_over_the_lowest_form_eV": {"r²SCAN": 0.93}}], "lowest_route_in_any_direction": {"hops_in_a_repeat": 7, "repeat_A": 2.53, "highest_hop": 2, "migration_barrier_eV": {"r²SCAN": 0.93, "PBEsol": 0.93, "RPBE": 0.79}}}, {"defect": "Te as an interstitial, or on a site beside an interstitial Cu atom", "not_calculated": "The learned potential put this defect's forms, and any routes that it found, over 1 eV above another's."}], "at_the_interface": [{"defect": "Te on a site", "searched": {"PET-MAD": {"starts": 26, "forms": 10}, "r²SCAN": {"forms": 1}}, "forms": [{"form": "A", "Te": {"height_A": -1.13, "neighbours_A": {"Si": [2.53], "Cu": [2.62, 2.62, 2.62, 2.65, 2.65, 2.65, 2.66, 2.67, 2.67]}, "next_atom_beyond_those_A": 3.42, "Voronoi_volume_A3": 14.2, "from_the_nearest_Cu_site_A": 0.1, "Bader_charge_e": -0.41}, "over_the_lowest_form_eV": {"r²SCAN": 0.0}}], "lowest_form_over_the_lowest_state_of_Te_here_eV": {"r²SCAN": 0.0, "PBEsol": 0.0, "RPBE": 0.0}}, {"defect": "Te in place of Cu, with one Cu vacancy", "searched": {"PET-MAD": {"starts": 240, "forms": 216, "paths": 433}, "r²SCAN": {"forms": 21, "paths": 15, "further_tops_looked_at": 15}}, "forms": [{"form": "A", "Te": {"height_A": -1.24, "neighbours_A": {"Cu": [2.56, 2.59, 2.61, 2.62, 2.62, 2.66, 2.69, 2.72], "Si": [2.57]}, "next_atom_beyond_those_A": 3.45, "Voronoi_volume_A3": 15.3, "from_the_nearest_Cu_site_A": 0.1, "Bader_charge_e": -0.4}, "emptiest_Cu_site_before_it_was_emptied": {"height_A": -3.24, "neighbours_A": {"Cu": [2.49, 2.49, 2.51, 2.51, 2.52, 2.52, 2.52, 2.52, 2.54, 2.54, 2.55, 2.57]}, "next_atom_beyond_those_A": 3.52, "Voronoi_volume_A3": 11.4}, "nearest_atom_to_that_site_now_A": 2.42, "Te_to_that_A": 2.42, "over_the_lowest_form_eV": {"r²SCAN": 0.0}}, {"form": "B", "Te": {"height_A": -1.18, "neighbours_A": {"Cu": [2.52, 2.55, 2.59, 2.64, 2.7, 2.78, 2.79, 2.81], "Si": [2.56]}, "next_atom_beyond_those_A": 3.29, "Voronoi_volume_A3": 16.2, "from_the_nearest_Cu_site_A": 0.4, "Bader_charge_e": -0.38}, "emptiest_Cu_site_before_it_was_emptied": {"height_A": -1.0, "neighbours_A": {"Cu": [2.47, 2.52, 2.52, 2.54, 2.56, 2.58, 2.6, 2.62, 2.62], "Si": [2.57, 2.69, 3.07], "C": [2.81]}, "next_atom_beyond_those_A": 3.63, "Voronoi_volume_A3": 12.4}, "nearest_atom_to_that_site_now_A": 2.07, "Te_to_that_A": 2.07, "over_the_lowest_form_eV": {"r²SCAN": 0.03}}, {"form": "C", "Te": {"height_A": -1.19, "neighbours_A": {"Cu": [2.51, 2.56, 2.61, 2.64, 2.73, 2.75, 2.8, 2.8], "Si": [2.56]}, "next_atom_beyond_those_A": 3.29, "Voronoi_volume_A3": 16.3, "from_the_nearest_Cu_site_A": 0.46, "Bader_charge_e": -0.38}, "emptiest_Cu_site_before_it_was_emptied": {"height_A": -1.07, "neighbours_A": {"Cu": [2.47, 2.51, 2.51, 2.54, 2.55, 2.56, 2.57, 2.57, 2.58], "Si": [2.6, 2.74]}, "next_atom_beyond_those_A": 3.11, "Voronoi_volume_A3": 12.4}, "nearest_atom_to_that_site_now_A": 2.01, "Te_to_that_A": 2.01, "over_the_lowest_form_eV": {"r²SCAN": 0.07}}, {"form": "D", "Te": {"height_A": -3.14, "neighbours_A": {"Cu": [2.54, 2.56, 2.59, 2.66, 2.68, 2.69, 2.71, 2.73, 2.75, 2.77, 2.82]}, "next_atom_beyond_those_A": 3.44, "Voronoi_volume_A3": 14.9, "from_the_nearest_Cu_site_A": 0.29, "Bader_charge_e": -0.16}, "emptiest_Cu_site_before_it_was_emptied": {"height_A": -3.16, "neighbours_A": {"Cu": [2.51, 2.52, 2.52, 2.52, 2.52, 2.52, 2.53, 2.55, 2.55, 2.56, 2.6, 2.62]}, "next_atom_beyond_those_A": 3.48, "Voronoi_volume_A3": 11.6}, "nearest_atom_to_that_site_now_A": 2.23, "Te_to_that_A": 2.23, "over_the_lowest_form_eV": {"r²SCAN": 0.71}}, {"form": "E", "Te": {"height_A": -3.17, "neighbours_A": {"Cu": [2.54, 2.54, 2.58, 2.66, 2.68, 2.72, 2.72, 2.73, 2.73, 2.76, 2.76]}, "next_atom_beyond_those_A": 3.46, "Voronoi_volume_A3": 14.8, "from_the_nearest_Cu_site_A": 0.19, "Bader_charge_e": -0.16}, "emptiest_Cu_site_before_it_was_emptied": {"height_A": -3.16, "neighbours_A": {"Cu": [2.51, 2.52, 2.52, 2.52, 2.52, 2.52, 2.53, 2.55, 2.55, 2.56, 2.6, 2.62]}, "next_atom_beyond_those_A": 3.48, "Voronoi_volume_A3": 11.6}, "nearest_atom_to_that_site_now_A": 2.33, "Te_to_that_A": 2.33, "over_the_lowest_form_eV": {"r²SCAN": 0.72}}, {"form": "F", "Te": {"height_A": -2.97, "neighbours_A": {"Cu": [2.56, 2.56, 2.59, 2.6, 2.64, 2.64, 2.68, 2.74, 2.74, 2.76, 2.8]}, "next_atom_beyond_those_A": 3.25, "Voronoi_volume_A3": 14.5, "from_the_nearest_Cu_site_A": 0.24, "Bader_charge_e": -0.15}, "emptiest_Cu_site_before_it_was_emptied": {"height_A": -1.07, "neighbours_A": {"Cu": [2.47, 2.51, 2.51, 2.54, 2.55, 2.56, 2.57, 2.57, 2.58], "Si": [2.6, 2.74]}, "next_atom_beyond_those_A": 3.11, "Voronoi_volume_A3": 12.4}, "nearest_atom_to_that_site_now_A": 2.33, "Te_to_that_A": 2.33, "over_the_lowest_form_eV": {"r²SCAN": 0.74}}, {"form": "G", "Te": {"height_A": -3.01, "neighbours_A": {"Cu": [2.57, 2.57, 2.58, 2.61, 2.64, 2.66, 2.67, 2.69, 2.72, 2.75, 2.75]}, "next_atom_beyond_those_A": 3.34, "Voronoi_volume_A3": 14.4, "from_the_nearest_Cu_site_A": 0.18, "Bader_charge_e": -0.15}, "emptiest_Cu_site_before_it_was_emptied": {"height_A": -1.0, "neighbours_A": {"Cu": [2.47, 2.52, 2.52, 2.54, 2.56, 2.58, 2.6, 2.62, 2.62], "Si": [2.57, 2.69, 3.07], "C": [2.81]}, "next_atom_beyond_those_A": 3.63, "Voronoi_volume_A3": 12.4}, "nearest_atom_to_that_site_now_A": 2.41, "Te_to_that_A": 2.45, "over_the_lowest_form_eV": {"r²SCAN": 0.83}}], "lowest_form_over_the_lowest_state_of_Te_here_eV": {"r²SCAN": 0.59, "PBEsol": 0.71, "RPBE": 0.57}, "main_hops": [{"hop": 1, "between_forms": ["D", "E"], "atoms_that_move_A": [["Te", 2.04]], "Te_at_the_top": {"height_A": -3.11, "neighbours_A": {"Cu": [2.42, 2.45, 2.51, 2.61, 2.84, 2.88, 2.89, 2.92]}, "next_atom_beyond_those_A": 3.27, "Voronoi_volume_A3": 16.4, "Bader_charge_e": -0.12}, "top_over_its_two_ends_eV": {"r²SCAN": [0.44, 0.43]}, "top_over_the_lowest_form_eV": {"r²SCAN": 1.15}}, {"hop": 2, "between_forms": ["one that isn't listed", "D"], "atoms_that_move_A": [["Cu", 2.65]], "Cu_at_the_top": {"height_A": -2.25, "neighbours_A": {"Cu": [2.35, 2.36, 2.46, 2.46, 2.6, 2.64, 2.89], "Te": [2.67]}, "next_atom_beyond_those_A": 3.11, "Voronoi_volume_A3": 14.9, "Bader_charge_e": 0.1}, "top_over_the_lowest_form_eV": {"r²SCAN": 1.54}}, {"hop": 3, "between_forms": ["one that isn't listed", "G"], "atoms_that_move_A": [["Cu", 2.87]], "Cu_at_the_top": {"height_A": -1.92, "neighbours_A": {"Cu": [2.29, 2.41, 2.44, 2.49, 2.54], "Te": [2.51]}, "next_atom_beyond_those_A": 3.0, "Voronoi_volume_A3": 15.4, "Bader_charge_e": 0.1}, "top_over_the_lowest_form_eV": {"r²SCAN": 1.54}}, {"hop": 4, "between_forms": ["one that isn't listed", "D"], "atoms_that_move_A": [["Cu", 2.36]], "Cu_at_the_top": {"height_A": -3.1, "neighbours_A": {"Cu": [2.32, 2.33, 2.4, 2.47, 2.6, 2.64, 2.8, 2.84]}, "next_atom_beyond_those_A": 3.02, "Voronoi_volume_A3": 14.6, "Bader_charge_e": 0.08}, "top_over_the_lowest_form_eV": {"r²SCAN": 1.55}}, {"hop": 5, "between_forms": ["F", "G"], "atoms_that_move_A": [["Cu", 2.76]], "Cu_at_the_top": {"height_A": -0.74, "neighbours_A": {"Cu": [2.31, 2.4], "Si": [2.38, 2.44], "Te": [2.53], "C": [2.69]}, "next_atom_beyond_those_A": 3.12, "Voronoi_volume_A3": 15.9, "Bader_charge_e": 0.05}, "top_over_its_two_ends_eV": {"r²SCAN": [0.83, 0.74]}, "top_over_the_lowest_form_eV": {"r²SCAN": 1.57}}], "lowest_route_along_[-101]": {"highest_hop": 5, "migration_barrier_eV": {"r²SCAN": 1.57, "PBEsol": 1.49, "RPBE": 1.28}}, "lowest_route_along_[1-21]": {"highest_hop": 5, "migration_barrier_eV": {"r²SCAN": 1.57, "PBEsol": 1.49, "RPBE": 1.28}}}, {"defect": "Te as an interstitial, or on a site beside an interstitial Cu atom", "not_calculated": "The learned potential put this defect's forms, and any routes that it found, over 1 eV above another's."}], "result": {"in the perfect crystal": {"carried_in_r²SCAN_by": "Te in place of Cu, with one Cu vacancy", "activation_energy_eV": {"r²SCAN": 1.54, "PBEsol": 1.66, "RPBE": 1.34}}, "along [-101]": {"carried_in_r²SCAN_by": "Te in place of Cu, with one Cu vacancy", "activation_energy_eV": {"r²SCAN": 2.16, "PBEsol": 2.2, "RPBE": 1.85}}, "along [1-21]": {"carried_in_r²SCAN_by": "Te in place of Cu, with one Cu vacancy", "activation_energy_eV": {"r²SCAN": 2.16, "PBEsol": 2.2, "RPBE": 1.85}}, "segregation_energy_eV_negative_if_bound": {"r²SCAN": -0.97, "PBEsol": -0.79, "RPBE": -0.91}, "easiest_top_over_the_lowest_state_in_the_perfect_crystal_eV": {"r²SCAN": 1.19, "PBEsol": 1.41, "RPBE": 0.95}, "easiest_direction_less_the_perfect_crystal_eV": {"r²SCAN": 0.62, "PBEsol": 0.54, "RPBE": 0.51}, "agreement": "The methods agree on the sign. In r²SCAN, PBEsol and RPBE the activation energy is higher along the interface. They span 0.11 eV, or 18% of the largest.", "with_the_segregation_energy_counted": {"about": "That difference plus the segregation energy is the change in the activation energy of the flux of Te, while it's dilute and in equilibrium with the perfect crystal. A strongly bound one soon fills its sites, and then gains less.", "easiest_direction_less_the_perfect_crystal_eV": {"r²SCAN": -0.34, "PBEsol": -0.25, "RPBE": -0.39}, "agreement": "The methods agree on the sign. In r²SCAN, PBEsol and RPBE that flux has a lower activation energy along the interface. They span 0.14 eV, or 36% of the largest."}, "log10_rates": {"about": "The common logarithm of (kT/h) exp(−E/kT), per second, with that activation energy as E. The prefactor is assumed, and entropies and correlation are left out, so it may be off by a few powers of ten.", "at_100_C": {"easiest direction": {"r²SCAN": -16.3, "PBEsol": -16.8, "RPBE": -12.1, "spread": 4.7}, "perfect crystal": {"r²SCAN": -7.9, "PBEsol": -9.5, "RPBE": -5.2, "spread": 4.3}}, "at_400_C": {"easiest direction": {"r²SCAN": -3.0, "PBEsol": -3.3, "RPBE": -0.7, "spread": 2.6}, "perfect crystal": {"r²SCAN": 1.6, "PBEsol": 0.7, "RPBE": 3.1, "spread": 2.4}}}}, "structures": {"of": "Te in place of Cu, with one Cu vacancy, at the interface, relaxed in r²SCAN", "cell_A": [[8.8487, 2.1895, 0.0], [-6.3205, 6.5684, 0.0], [0.0, 0.0, 24.6907]], "interface_at_z_A": 12.35, "symbols": "Si Si Si Si Si Si Si Si Si C C C C C C C C C Cu Cu Cu Cu Cu Cu Cu Cu Cu Cu Cu Cu Cu Si Si Si Si Si Si Si Si Si C C C C C C C C C Si Si Si Si Si Si Si Si Si C C C C C C C C C Si Si Si Si Si Si Si Si Si C C C C C C C C C Cu Cu Cu Cu Cu Cu Cu Cu Cu Cu Cu Cu Cu Cu Cu Cu Cu Cu Cu Cu Cu Cu Cu Cu Cu Cu Cu Cu Cu Cu Cu Cu Cu Cu Cu Cu Cu Cu Cu Cu Cu Cu Cu Cu Cu Cu Cu Cu Cu Cu Cu Cu Cu Cu Cu Cu Cu Cu Cu Cu Cu Cu Cu Cu Cu Cu Cu Cu Cu Cu Cu Cu Cu Cu Cu Cu Te", "lowest_form_A": [[-2.1, 2.19, 21.06], [-6.31, 6.56, 21.04], [0.85, 2.91, 21.06], [-4.21, 4.38, 21.06], [-3.35, 7.3, 21.06], [3.8, 3.65, 21.06], [-1.25, 5.11, 21.08], [5.92, 1.46, 21.06], [1.69, 5.83, 21.06], [-0.83, 3.4, 21.69], [1.28, 1.2, 21.67], [2.11, 4.13, 21.62], [-2.94, 5.59, 21.69], [4.23, 1.94, 21.62], [5.06, 4.87, 21.62], [0.01, 6.33, 21.69], [7.19, 2.69, 21.67], [2.94, 7.06, 21.67], [5.03, 4.46, 23.58], [3.69, 6.58, 23.55], [-6.31, 6.56, 23.5], [-1.25, 2.24, 23.5], [-2.57, 4.43, 23.49], [-3.74, 6.54, 23.5], [1.32, 2.08, 23.55], [-0.01, 4.31, 23.49], [-1.18, 6.58, 23.49], [3.9, 2.17, 23.58], [2.48, 4.3, 23.58], [1.23, 6.54, 23.5], [6.4, 2.28, 23.55], [2.96, 0.72, 13.44], [-1.25, 5.1, 13.42], [-0.43, 8.0, 13.44], [0.84, 2.93, 13.44], [1.7, 5.82, 13.45], [-6.31, 6.56, 13.68], [3.8, 3.64, 13.46], [-4.17, 4.36, 13.45], [6.75, 4.37, 13.44], [4.22, 1.93, 14.11], [0.01, 6.31, 14.11], [7.16, 2.66, 14.12], [2.12, 4.12, 14.11], [2.98, 7.03, 14.12], [1.28, 1.23, 14.12], [5.07, 4.85, 14.12], [-2.93, 5.59, 14.12], [-0.84, 3.4, 14.12], [-2.93, 5.59, 16.01], [-0.84, 3.4, 16.01], [0.01, 6.31, 16.0], [1.28, 1.22, 16.02], [2.12, 4.13, 16.01], [2.97, 7.04, 16.02], [4.22, 1.94, 16.01], [5.07, 4.86, 16.01], [7.16, 2.67, 16.02], [-1.67, 6.8, 16.64], [0.43, 4.61, 16.64], [1.28, 7.53, 16.63], [2.54, 2.43, 16.64], [3.38, 5.34, 16.64], [-4.62, 6.08, 16.63], [5.48, 3.15, 16.64], [-2.52, 3.89, 16.64], [-0.41, 1.7, 16.63], [-2.52, 3.89, 18.54], [-0.41, 1.7, 18.53], [0.43, 4.61, 18.54], [-4.62, 6.08, 18.53], [2.54, 2.43, 18.54], [3.38, 5.34, 18.54], [-1.67, 6.81, 18.54], [5.49, 3.16, 18.54], [1.27, 7.53, 18.53], [-1.25, 5.1, 19.17], [0.85, 2.91, 19.16], [1.69, 5.84, 19.15], [-3.36, 7.29, 19.15], [3.8, 3.64, 19.15], [-4.21, 4.38, 19.16], [-0.4, 8.02, 19.16], [-2.09, 2.19, 19.15], [-6.31, 6.56, 19.14], [6.32, 3.67, 0.9], [5.04, 5.87, 0.89], [-5.05, 5.86, 0.9], [-0.01, 1.46, 0.89], [-1.28, 3.66, 0.87], [-2.51, 5.86, 0.87], [2.55, 1.47, 0.9], [1.25, 3.63, 0.89], [0.01, 5.82, 0.87], [5.1, 1.46, 0.9], [3.8, 3.66, 0.91], [2.53, 5.83, 0.9], [1.28, 8.02, 0.9], [7.59, 2.93, 2.95], [-2.53, 2.94, 2.94], [-3.79, 5.13, 2.95], [1.27, 0.74, 2.95], [-0.0, 2.93, 2.94], [-1.26, 5.12, 2.94], [-2.51, 7.31, 2.95], [2.53, 2.93, 2.96], [1.27, 5.11, 2.95], [0.02, 7.3, 2.95], [5.07, 2.93, 2.96], [3.8, 5.13, 2.96], [2.53, 7.31, 2.96], [-2.53, 4.4, 5.0], [-3.78, 6.59, 5.0], [1.27, 2.21, 5.0], [-0.0, 4.39, 5.0], [-1.25, 6.58, 5.01], [3.8, 2.21, 5.0], [2.53, 4.4, 5.01], [1.27, 6.58, 5.02], [6.33, 2.2, 5.0], [5.06, 4.4, 5.0], [3.79, 6.59, 5.02], [-6.32, 6.58, 5.0], [-1.26, 2.21, 4.99], [-1.28, 3.68, 7.06], [-2.52, 5.87, 7.07], [2.55, 1.49, 7.05], [1.27, 3.66, 7.05], [0.01, 5.84, 7.07], [5.08, 1.49, 7.06], [3.8, 3.68, 7.05], [2.52, 5.88, 7.11], [1.29, 8.04, 7.06], [6.32, 3.68, 7.04], [5.04, 5.87, 7.07], [-5.07, 5.86, 7.07], [0.0, 1.48, 7.03], [-0.04, 2.95, 9.09], [-1.25, 5.13, 9.15], [-2.48, 7.35, 9.12], [2.56, 2.96, 9.12], [1.27, 5.08, 9.12], [0.03, 7.27, 9.09], [5.05, 2.95, 9.12], [3.78, 5.14, 9.12], [7.52, 2.95, 9.03], [-2.58, 2.97, 9.13], [-3.77, 5.16, 9.09], [1.32, 0.81, 9.03], [1.25, 2.31, 11.16], [-0.03, 4.36, 11.25], [-1.23, 6.53, 11.25], [3.76, 2.21, 11.32], [2.57, 4.39, 11.3], [1.28, 6.43, 11.16], [6.21, 2.09, 11.15], [5.07, 4.32, 11.31], [3.96, 6.48, 11.18], [-1.36, 2.2, 11.16], [-2.5, 4.4, 11.26], [-3.69, 6.64, 11.15], [-6.3, 6.46, 11.11]], "top_of_the_easiest_route_A": [[-2.1, 2.19, 21.06], [-6.31, 6.56, 21.04], [0.85, 2.91, 21.06], [-4.21, 4.38, 21.06], [-3.35, 7.3, 21.06], [3.8, 3.65, 21.06], [-1.25, 5.11, 21.08], [5.92, 1.46, 21.06], [1.69, 5.83, 21.06], [-0.83, 3.4, 21.69], [1.28, 1.2, 21.67], [2.11, 4.13, 21.62], [-2.94, 5.59, 21.69], [4.23, 1.94, 21.62], [5.06, 4.87, 21.62], [0.01, 6.33, 21.69], [7.19, 2.69, 21.67], [2.94, 7.06, 21.67], [5.03, 4.46, 23.58], [3.69, 6.58, 23.55], [-6.31, 6.56, 23.5], [-1.25, 2.24, 23.5], [-2.57, 4.43, 23.49], [-3.74, 6.54, 23.5], [1.32, 2.08, 23.55], [-0.01, 4.31, 23.49], [-1.18, 6.58, 23.49], [3.9, 2.17, 23.58], [2.48, 4.3, 23.58], [1.23, 6.54, 23.5], [6.4, 2.28, 23.55], [2.97, 0.71, 13.48], [-1.25, 5.06, 13.44], [-0.43, 8.01, 13.48], [0.86, 2.93, 13.46], [1.7, 5.84, 13.46], [-6.31, 6.56, 13.45], [3.81, 3.67, 13.47], [-4.17, 4.38, 13.48], [6.76, 4.36, 13.47], [4.21, 1.97, 14.13], [0.0, 6.31, 14.1], [7.17, 2.66, 14.12], [2.12, 4.14, 14.12], [2.98, 7.05, 14.11], [1.27, 1.21, 14.11], [5.08, 4.87, 14.13], [-2.92, 5.58, 14.15], [-0.83, 3.38, 14.14], [-2.93, 5.58, 16.03], [-0.83, 3.39, 16.02], [0.01, 6.31, 16.0], [1.27, 1.21, 16.01], [2.12, 4.14, 16.02], [2.97, 7.05, 16.01], [4.22, 1.95, 16.02], [5.08, 4.86, 16.03], [7.18, 2.66, 16.01], [-1.67, 6.81, 16.64], [0.43, 4.61, 16.64], [1.28, 7.53, 16.63], [2.53, 2.43, 16.64], [3.39, 5.35, 16.64], [-4.62, 6.08, 16.63], [5.49, 3.16, 16.64], [-2.51, 3.88, 16.66], [-0.41, 1.69, 16.64], [-2.52, 3.89, 18.55], [-0.41, 1.7, 18.53], [0.43, 4.61, 18.54], [-4.62, 6.08, 18.52], [2.54, 2.43, 18.54], [3.38, 5.35, 18.54], [-1.67, 6.81, 18.54], [5.49, 3.16, 18.54], [1.27, 7.53, 18.52], [-1.25, 5.11, 19.17], [0.85, 2.91, 19.16], [1.69, 5.84, 19.15], [-3.36, 7.29, 19.15], [3.8, 3.64, 19.15], [-4.21, 4.38, 19.16], [-0.4, 8.02, 19.16], [-2.09, 2.18, 19.16], [-6.31, 6.56, 19.15], [6.31, 3.66, 0.9], [5.04, 5.87, 0.9], [-5.05, 5.86, 0.89], [-0.02, 1.46, 0.89], [-1.29, 3.65, 0.87], [-2.51, 5.86, 0.87], [2.55, 1.46, 0.9], [1.25, 3.62, 0.9], [0.01, 5.81, 0.87], [5.09, 1.46, 0.89], [3.8, 3.65, 0.91], [2.52, 5.82, 0.91], [1.28, 8.01, 0.89], [7.58, 2.92, 2.94], [-2.54, 2.93, 2.94], [-3.8, 5.12, 2.94], [1.26, 0.74, 2.94], [-0.02, 2.92, 2.94], [-1.27, 5.11, 2.93], [-2.52, 7.3, 2.94], [2.52, 2.92, 2.95], [1.26, 5.11, 2.96], [0.01, 7.29, 2.94], [5.06, 2.92, 2.95], [3.79, 5.11, 2.96], [2.53, 7.3, 2.96], [-2.54, 4.38, 4.99], [-3.8, 6.58, 4.98], [1.25, 2.21, 4.99], [-0.02, 4.39, 5.01], [-1.26, 6.57, 4.99], [3.79, 2.2, 4.99], [2.52, 4.38, 5.02], [1.26, 6.57, 5.02], [6.33, 2.2, 4.99], [5.04, 4.38, 5.01], [3.78, 6.57, 5.01], [-6.32, 6.58, 5.0], [-1.28, 2.2, 4.99], [-1.29, 3.65, 7.07], [-2.54, 5.81, 7.0], [2.49, 1.5, 6.99], [1.24, 3.66, 7.08], [0.01, 5.84, 7.09], [5.09, 1.5, 7.0], [3.78, 3.67, 7.08], [2.52, 5.84, 7.08], [1.26, 8.04, 7.06], [6.3, 3.67, 7.05], [5.03, 5.84, 7.08], [-5.08, 5.84, 7.04], [-0.02, 1.48, 7.03], [-0.04, 2.94, 9.13], [-1.25, 5.04, 9.18], [2.46, 3.01, 9.18], [1.24, 5.11, 9.18], [0.08, 7.32, 9.18], [5.1, 3.01, 9.18], [3.76, 5.1, 9.19], [2.52, 7.3, 9.12], [7.57, 2.96, 9.09], [-2.58, 2.95, 9.16], [-3.87, 5.06, 9.16], [1.17, 0.77, 9.1], [1.14, 2.26, 11.2], [-0.09, 4.44, 11.29], [4.47, 1.09, 11.61], [2.46, 4.37, 11.4], [1.25, 6.56, 11.22], [6.44, 2.25, 11.26], [4.95, 4.29, 11.36], [3.79, 6.54, 11.25], [-6.34, 6.58, 11.12], [-1.38, 2.25, 11.18], [-2.56, 4.44, 11.33], [-3.96, 6.56, 11.3], [-2.52, 7.32, 9.19]]}, "run_times": ["search for forms and paths on the learned potential PET-MAD, 17 runs (107 to 163 atoms): 2 to 4,133 s each on 8 vCPUs (AMD EPYC, Intel Xeon).", "search for forms and paths on the learned potential PET-MAD, 2 runs (162 to 164 atoms): 2,371 to 12,414 s each on 16 vCPUs (AMD EPYC, Intel Xeon).", "force constants on the learned potential PET-MAD, from which DFT's optimiser starts, 13 runs (162 to 163 atoms): 91 to 306 s each on 8 vCPUs (AMD EPYC, Intel Xeon).", "r²SCAN relaxations of forms, paths and saddles in the DFT code, 18 runs (162 to 163 atoms): 9 to 123 s each on one H100.", "r²SCAN single point, with a search for lower electronic states, in the DFT code, 18 runs (107 to 163 atoms): 34 to 60 s each on one H100.", "PBEsol stresses of the perfect crystal, for its lattice, in the DFT code (1 atoms): 4 s on 16 vCPUs (AMD EPYC).", "PBEsol single point, with a search for lower electronic states, in the DFT code, 5 runs (162 to 163 atoms): 25 to 34 s each on one H100.", "RPBE stresses of the perfect crystal, for its lattice, in the DFT code (1 atoms): 5 s on 16 vCPUs (AMD EPYC).", "RPBE single point, with a search for lower electronic states, in the DFT code, 5 runs (162 to 163 atoms): 26 to 35 s each on one H100.", "r²SCAN single point, with a search for lower electronic states, in the DFT code (163 atoms): 45 s on one H200.", "PBEsol single point, with a search for lower electronic states, in the DFT code (163 atoms): 28 s on one H200.", "RPBE single point, with a search for lower electronic states, in the DFT code (163 atoms): 33 s on one H200.", "r²SCAN relaxations of forms, paths and saddles in the DFT code, 5 runs (107 to 108 atoms): 232 to 726 s each on 8 vCPUs (AMD EPYC 9755).", "PBEsol single point, with a search for lower electronic states, in the DFT code, 4 runs (107 to 108 atoms): 364 to 753 s each on 8 vCPUs (AMD EPYC, AMD EPYC 9755).", "RPBE single point, with a search for lower electronic states, in the DFT code, 4 runs (107 to 108 atoms): 389 to 887 s each on 8 vCPUs (AMD EPYC, AMD EPYC 9755).", "r²SCAN single point, with a search for lower electronic states, in the DFT code (108 atoms): 371 s on 16 vCPUs (AMD EPYC)."]}